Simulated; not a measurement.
{"formula": "BaCa2MoO6", "space_group": "R-3", "property": "elastic stiffness", "method": {"name": "r²SCAN, from the stresses under strains of about 1% with the atoms relaxed, at 0 K", "program": "dft", "known_error": "In our tests of r²SCAN on semiconductors and insulators without moments, the bulk modulus was typically 6% from the measured one (167 crystals), and the shear modulus 4%, mostly too high (57)."}, "notes": ["The constants are the independent ones, in Voigt's notation, with x along a and y in the plane of a and b.", "The first three moduli are a polycrystal's, as Hill's means of Reuss's and Voigt's bounds, and they give the sound speeds and the Debye temperature. The hydrostatic bulk modulus is a single crystal's, in the limit of zero pressure. The minimum conductivity is Cahill's estimate of what vibrations alone would carry in the same solid fully disordered, at high temperature, and isn't the crystal's.", "An elastically stable crystal can still have unstable vibrations.", "The remaining notes are on the crystal's structure and ground state.", "The gap in r²SCAN is typically 20 to 30% too narrow, by our tests."], "values": {"bulk_modulus_GPa": 83.9, "shear_modulus_GPa": 42.4, "young_modulus_GPa": 109, "poisson_ratio": 0.28, "elastically_stable": true, "elastic_constants_GPa": {"C11": 190, "C12": 74.8, "C13": 38.3, "C33": 112, "C44": 28.8, "C14": 3.5, "C15": -7.0}, "density_g_per_cm3": 4.1, "hydrostatic_bulk_modulus_GPa": 79.6, "bulk_modulus_bounds_GPa": [79.6, 88.3], "shear_modulus_bounds_GPa": [39.1, 45.7], "universal_anisotropy_index": 0.96, "bulk_over_shear_modulus": 1.98, "young_moduli_along_x_y_z_GPa": [151, 151, 101], "linear_compressibilities_along_x_y_z_per_TPa": [2.76, 2.76, 7.04], "longitudinal_sound_speed_km_per_s": 5.85, "transverse_sound_speed_km_per_s": 3.22, "mean_sound_speed_km_per_s": 3.58, "debye_temperature_K": 419, "minimum_lattice_thermal_conductivity_W_per_m_K": 1.1}, "structure": {"cell": {"a": 5.609, "c": 18.246}, "sites": [["Ba", "3a", 0, 0, 0], ["Ca", "6c", 0, 0, 0.191], ["Mo", "3b", 0, 0, 0.5], ["O", "18f", 0.0267, 0.4045, 0.2254]], "relaxed_in": "r²SCAN", "starting_structure": "a calculated one from the Alexandria database"}, "ground_state": {"method": "r²SCAN", "program": "dft", "energy_above_hull_meV_per_atom": 118, "magnetic_order": "none"}, "run_times": {"this_property": ["r²SCAN relaxation in a fixed cell for the elastic constants, 4 runs (10 atoms, 100 k-points, 4 steps): 9 to 12 s each on 16 vCPUs (AMD EPYC), summing to 41 s.", "r²SCAN relaxation in a fixed cell for the elastic constants (10 atoms, 100 k-points, 2 steps): 9 s on 4 vCPUs (AMD EPYC).", "Together these used 12 vCPU-minutes."]}}